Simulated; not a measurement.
{"molecule": "PdMe", "what": "How methylpalladium ionises, takes up an electron and breaks into ions, in the gas", "formula": "CH3Pd", "ligands": {"Me": "methyl"}, "about": "Each species is calculated as one molecule in vacuum, in its lowest form found. Molecules are chosen to fill series, and some have never been made.", "series": ["The ions of MMe, in the gas", "The ions of PdX, in the gas", "Ions by the loss of Me from MMe, in the gas", "Ions by the loss of X from PdX, in the gas"], "method": {"program": "PySCF 2.15.1, with density fitting. Our own code converges most of its orbitals, by direct minimisation, moves the atoms, and does some of its sums in a faster order.", "structures": "Relaxed in ωB97X-D3(BJ) and def2-TZVP (def2-SVP on C and H past 12 atoms), with core potentials beyond Kr, and with diffuse s and p functions for an anion. Differences of its forces gave the harmonic vibrations. Hirshfeld's charges and spins rest on spherical, spin-restricted Hartree–Fock atoms in their ground configurations, with fractional fillings.", "search": "A neutral's shapes, conformers and spins were searched with the learned potential OrbMol-v2, and then with DFT. Each ion was relaxed in its likely spins, first in def2-SVP, from the neutral's structure, from forms that the potential proposed and, with up to 8 atoms, from stretched and bent ones. It's the lowest form that any start reached, even if its bonds changed. Other isomers weren't searched for, and may lie lower.", "energies": "Differences of single points on those structures, with all electrons and scalar relativity (X2C), in x2c-TZVPPall with diffuse s, p and d functions (on H, x2c-TZVPall with a diffuse s). Each electronic state is the lowest found in ωB97X-D3(BJ), and the other methods start from it. Open shells are unrestricted, and so is a singlet where that was found to lower it. The main method is ωB97M-V, whose VV10 term is added after convergence, and B2GP-PLYP is a double hybrid. Each species has the spin that is lowest in ωB97M-V, unless all three other functionals put another lower. PBE0, and r²SCAN more so, tend to spread a hole or an extra electron too widely, which makes such ions too stable. An anion counts only if it holds its electron, in ωB97M-V and at its own structure, since the energy of one that doesn't depends on the basis.", "CCSD(T)": "On BHandHLYP's determinant of the same state, in x2c-QZVPPall with diffuse s to f functions (on H, x2c-TZVPPall with diffuse s and p). The empty orbitals are cut to the natural ones with fillings over about 10⁻⁴, and MP2 adds the rest. The valence is correlated, with the outer core of groups 1 to 12 and the filled d shell of groups 13 and 14. It isn't extrapolated to a complete basis.", "shared_terms": "Every method's value includes the same spin–orbit shift, from two-component X2C with Boettger's screening, in a split-valence basis, with 30% exact and 70% non-collinear Slater exchange, whose spin part is scaled where a transition metal's spin would otherwise change. In tests that scaling itself lowered a state by up to 0.14 eV (2% of an ionisation energy), and which states had it isn't recorded. The shift can also miss much of a degenerate level's lowering, which matters most in small radicals of heavy metals. Adiabatic values and thresholds are for 0 K, with the same unscaled zero-point energies. Vertical ones have none. An affinity is positive where the anion lies below the neutral.", "neutrals_whose_search_was_refined_in_PBE0-D3(BJ)_in_dft": ["CH3"]}, "checks_against_measurements": ["On 24 measured vertical ionisation energies of transition metals' compounds (d⁰ and d¹⁰ halides and oxides, metallocenes and two carbonyls), ωB97M-V is off by a mean of 0.22 eV (2.3%), which passes the limit of 5% that was set beforehand, as do its trends. It had no case like this one, so this counts as unchecked.", "On 23 measured adiabatic ionisation energies of transition metals' compounds (small oxides, carbonyls, Cp compounds and three monofluorides), ωB97M-V is off by a mean of 0.22 eV (2.9%), which passes the limit of 5% that was set beforehand, as do its trends. It had no case like this one, so this counts as unchecked.", "On 36 measured adiabatic electron affinities of transition metals' compounds (mostly oxides and carbonyls, with only two halides), ωB97M-V is off by a mean of 0.20 eV (9.8%), which passes the limit of 12% that was set beforehand, as do its trends. It had no case like this one, so this counts as unchecked.", "On 14 measured vertical detachment energies (two thirds of them of metal halides' closed-shell anions), ωB97M-V is off by a mean of 0.13 eV (2.7%), but that is too few to judge. It gave no value for 1 more. Its mean signed error is -2.0%, and its largest is 0.22 eV. Its differences between related molecules are 17% off, and 5 of the 5 that are clearly not zero have the right sign. The other methods' mean errors are PBE0-D3(BJ) 11.1% on 14, r²SCAN-D4 15.0% on 14, B2GP-PLYP-D3(BJ) 5.4% on 14, CCSD(T) 1.2% on 14.", "On 16 measured thresholds of dissociative ionisation (of halomethanes, three hydrides and three carbonyls), ωB97M-V is off by a mean of 0.25 eV (2.1%), which passes the limit of 3% that was set beforehand, as do its trends. It had no case like this one, so this counts as unchecked.", "Vertical affinities and the other thresholds have no check of their own."], "check_of_the_search": "120 of these molecules, of up to 25 atoms, were drawn at random and calculated again from other starts, with twice the search. Of 63 main-group ones, 59 kept their ionisation energies and adiabatic affinity within 0.05 eV (about 0.5% of an ionisation energy), and in 1 a value changed by over 0.2 eV or only one search found the ion. Of 57 with a transition metal, 54 kept their ionisation energies and adiabatic affinity within 0.05 eV (about 0.5% of an ionisation energy), and in none a value changed by over 0.2 eV or only one search found the ion.", "check_in_a_second_code": "Psi4 1.11 repeated ωB97M-V's single points for 56 small molecules drawn at random, from its own first guess and with no search for the electronic state. Of 99 adiabatic ionisation energies and affinities, 88 agree within 0.02 eV (about 0.2% of an ionisation energy, or 1% of an affinity), and 9 differ by over 0.1 eV. In 8 of those Psi4's total energies are the higher, as they would be if it stopped in a higher state. The median difference is 0.3 meV. ", "ionisation": {"vertical_ionisation_energy": {"eV": {"ωB97M-V": 7.93, "PBE0-D3(BJ)": 8.09, "r²SCAN-D4": 8.15, "B2GP-PLYP-D3(BJ)": 7.96, "CCSD(T)": 7.94}, "agreement": "They agree on its sign, and span 0.22 eV (3% of ωB97M-V's).", "of_which_eV": {"spin–orbit": 0.0}}, "adiabatic_ionisation_energy": {"eV": {"ωB97M-V": 7.83, "PBE0-D3(BJ)": 7.99, "r²SCAN-D4": 8.05, "B2GP-PLYP-D3(BJ)": 7.86, "CCSD(T)": 7.86}, "agreement": "They agree on its sign, and span 0.22 eV (3% of ωB97M-V's).", "of_which_eV": {"zero-point": 0.01, "spin–orbit": 0.0}}, "the_ion's_relaxation_from_the_neutral's_structure_in_ωB97M-V_eV": -0.11, "the_orbital_that_is_emptied_in_ωB97M-V": {"percent_on": {"C 2p": 44, "Pd 4d": 34, "Pd 5s": 11, "beyond the free atoms' filled and partly filled shells": 9}, "rms_radius_Å": 1.6, "without_that_electron_it_is_a": "singlet"}}, "attachment": {"vertical_electron_affinity": {"eV": {"ωB97M-V": 0.89, "PBE0-D3(BJ)": 0.99, "r²SCAN-D4": 1.17, "B2GP-PLYP-D3(BJ)": 1.24, "CCSD(T)": 1.23}, "agreement": "They agree on its sign, and span 0.35 eV (39% of ωB97M-V's).", "of_which_eV": {"spin–orbit": -0.01}}, "adiabatic_electron_affinity": {"eV": {"ωB97M-V": 0.92, "PBE0-D3(BJ)": 1.02, "r²SCAN-D4": 1.2, "B2GP-PLYP-D3(BJ)": 1.27, "CCSD(T)": 1.26}, "agreement": "They agree on its sign, and span 0.35 eV (38% of ωB97M-V's).", "of_which_eV": {"zero-point": 0.03, "spin–orbit": -0.01}}, "anion's_vertical_detachment_energy": {"eV": {"ωB97M-V": 0.89, "PBE0-D3(BJ)": 1.0, "r²SCAN-D4": 1.18, "B2GP-PLYP-D3(BJ)": 1.26, "CCSD(T)": 1.24}, "agreement": "They agree on its sign, and span 0.37 eV (42% of ωB97M-V's).", "of_which_eV": {"spin–orbit": -0.01}}, "the_ion's_relaxation_from_the_neutral's_structure_in_ωB97M-V_eV": 0.0, "the_extra_electron's_orbital_in_the_relaxed_anion_in_ωB97M-V": {"percent_on": {"Pd 4d": 37, "Pd 5s": 29, "C 2p": 23, "beyond the free atoms' filled and partly filled shells": 10}, "rms_radius_Å": 1.9, "without_that_electron_it_is_a": "doublet"}}, "breaking": {"a_threshold_is": "The least energy that an electron has to bring, for two parts at rest in their lowest forms. An ion can appear later than that, since no barrier or rate of breaking is calculated, and attachment happens only at the molecule's resonances, which aren't calculated either. A negative threshold means that the step gives out energy. To break a bond into neutrals or an ion pair, an electron usually has to excite the molecule first, which can take several eV more than the energy given. Only the breaks that are listed were calculated, and another, such as one within a ligand or the loss of H2 or HX, may need less.", "breaks": [{"parts": [{"species": "Pd", "name": "palladium atom", "spins": {"Pd": "singlet", "Pd⁺": "doublet", "Pd⁻": "doublet"}, "in_ωB97M-V_eV": {"adiabatic ionisation energy": 8.28, "adiabatic electron affinity": 0.2}}, {"species": "CH3", "name": "methyl radical", "spins": {"CH3": "doublet", "CH3⁺": "singlet", "CH3⁻": "singlet"}, "in_ωB97M-V_eV": {"adiabatic ionisation energy": 9.74, "adiabatic electron affinity": 0.05}}], "thresholds": [{"bond dissociation energy at 0 K": "PdMe → Pd + CH3", "eV": {"ωB97M-V": 1.66, "PBE0-D3(BJ)": 1.9, "r²SCAN-D4": 2.1, "B2GP-PLYP-D3(BJ)": 1.79, "CCSD(T)": 1.9}, "agreement": "They agree on its sign, and span 0.44 eV (27% of ωB97M-V's).", "of_which_eV": {"zero-point": -0.13, "spin–orbit": 0.03}}, {"dissociative ionisation": "e⁻ + PdMe → Pd⁺ + CH3 + 2 e⁻", "eV": {"ωB97M-V": 9.95, "PBE0-D3(BJ)": 10.19, "r²SCAN-D4": 10.42, "B2GP-PLYP-D3(BJ)": 10.11, "CCSD(T)": 10.13}, "agreement": "They agree on its sign, and span 0.47 eV (5% of ωB97M-V's).", "of_which_eV": {"zero-point": -0.13, "spin–orbit": -0.13}, "dissociation_energy_of_PdMe⁺_into_these_in_ωB97M-V_eV": 2.11}, {"dissociative ionisation": "e⁻ + PdMe → Pd + CH3⁺ + 2 e⁻", "eV": {"ωB97M-V": 11.4, "PBE0-D3(BJ)": 11.9, "r²SCAN-D4": 12.25, "B2GP-PLYP-D3(BJ)": 11.56, "CCSD(T)": 11.71}, "agreement": "They agree on its sign, and span 0.85 eV (7% of ωB97M-V's).", "of_which_eV": {"zero-point": -0.09, "spin–orbit": 0.03}, "dissociation_energy_of_PdMe⁺_into_these_in_ωB97M-V_eV": 3.56}, {"dissociative attachment": "e⁻ + PdMe → Pd⁻ + CH3", "eV": {"ωB97M-V": 1.46, "PBE0-D3(BJ)": 1.33, "r²SCAN-D4": 1.32, "B2GP-PLYP-D3(BJ)": 1.34, "CCSD(T)": 1.36}, "agreement": "They agree on its sign, and span 0.14 eV (10% of ωB97M-V's).", "of_which_eV": {"zero-point": -0.13, "spin–orbit": 0.02}, "dissociation_energy_of_PdMe⁻_into_these_in_ωB97M-V_eV": 2.38}, {"dissociative attachment": "e⁻ + PdMe → Pd + CH3⁻", "eV": {"ωB97M-V": 1.61, "PBE0-D3(BJ)": 1.98, "r²SCAN-D4": 2.23, "B2GP-PLYP-D3(BJ)": 1.84, "CCSD(T)": 1.85}, "agreement": "They agree on its sign, and span 0.62 eV (39% of ωB97M-V's).", "of_which_eV": {"zero-point": -0.16, "spin–orbit": 0.03}, "dissociation_energy_of_PdMe⁻_into_these_in_ωB97M-V_eV": 2.52}, {"ion pair": "e⁻ + PdMe → Pd⁺ + CH3⁻ + e⁻", "eV": {"ωB97M-V": 9.89, "PBE0-D3(BJ)": 10.26, "r²SCAN-D4": 10.55, "B2GP-PLYP-D3(BJ)": 10.15, "CCSD(T)": 10.08}, "agreement": "They agree on its sign, and span 0.66 eV (7% of ωB97M-V's).", "of_which_eV": {"zero-point": -0.16, "spin–orbit": -0.13}}]}], "notes": ["In ωB97M-V the lowest dissociative ionisation here is e⁻ + PdMe → Pd⁺ + CH3 + 2 e⁻, at 9.95 eV. It's the lowest in the other methods too.", "In ωB97M-V the lowest dissociative attachment here is e⁻ + PdMe → Pd⁻ + CH3, at 1.46 eV. It's the lowest in the other methods too."]}, "structures": [{"species": "PdMe", "spin": "doublet", "⟨S²⟩_in_ωB97M-V": 0.75, "spins_relaxed": ["doublet", "quartet"], "starts_relaxed": {"by the learned potential": 22, "by DFT": 10}, "in_ωB97X-D3(BJ)": {"parts": [{"part": "Pd", "count": 1, "Hirshfeld_charge_e": 0.28, "Hirshfeld_spin": 0.8}, {"part": "Me", "count": 1, "distances_Å": {"Pd–C": 2.005}, "Hirshfeld_charge_e": -0.28, "Hirshfeld_spin": 0.2}], "zero_point_energy_eV": 0.944, "harmonic_wavenumbers_cm⁻¹": "524 658 659 1190 1451 1451 3037 3129 3129", "atoms_Å": "Pd 0.000 0.000 0.000; C 0.469 0.700 -1.819; H -0.397 1.223 -2.235; H 1.313 1.391 -1.730; H 0.743 -0.139 -2.466"}}, {"species": "PdMe⁺", "spin": "singlet", "spins_relaxed": ["singlet", "triplet"], "starts_relaxed": {"by the learned potential": 24, "by DFT": 5}, "in_ωB97X-D3(BJ)": {"parts": [{"part": "Pd", "count": 1, "Hirshfeld_charge_e": 0.84}, {"part": "Me", "count": 1, "distances_Å": {"Pd–C": 1.953}, "Hirshfeld_charge_e": 0.16}], "zero_point_energy_eV": 0.954, "harmonic_wavenumbers_cm⁻¹": "570 660 660 1299 1417 1417 3028 3166 3166", "atoms_Å": "Pd 0.000 0.000 0.000; C -0.100 1.927 -0.301; H 0.427 2.363 0.553; H -1.172 2.143 -0.321; H 0.403 2.079 -1.261"}}, {"species": "PdMe⁻", "spin": "singlet", "spins_relaxed": ["singlet", "triplet"], "starts_relaxed": {"by the learned potential": 20, "by DFT": 5}, "in_ωB97X-D3(BJ)": {"parts": [{"part": "Pd", "count": 1, "Hirshfeld_charge_e": -0.33}, {"part": "Me", "count": 1, "distances_Å": {"Pd–C": 2.003}, "Hirshfeld_charge_e": -0.67}], "zero_point_energy_eV": 0.916, "harmonic_wavenumbers_cm⁻¹": "497 610 612 1113 1438 1438 2980 3047 3047", "atoms_Å": "Pd 0.000 0.000 0.000; C 0.821 1.496 -1.050; H 1.884 1.289 -1.240; H 0.740 2.441 -0.493; H 0.306 1.611 -2.015"}}], "run_times": ["search over shapes, conformers and spins, with the learned potential OrbMol-v2 (5 atoms): 11 s on 4 vCPUs (AMD EPYC).", "ωB97X-D3(BJ) relaxations of a neutral species, with its vibrations, and its single points in four functionals and with spin–orbit coupling, and its ions at that structure, its Hartree–Fock orbitals and its dipole in small fields, in PySCF, 3 runs (1 to 5 atoms): 35 to 220 s each on 4 vCPUs (AMD EPYC, Intel Xeon).", "CCSD(T) in a quadruple-zeta basis, in PySCF, 3 runs (5 atoms): 29 to 187 s each on 8 vCPUs (AMD EPYC, Intel Xeon).", "search over the ions' shapes, conformers and spins, with the learned potential OrbMol-v2, 2 runs (4 to 5 atoms): 24 s each on 4 vCPUs (AMD EPYC).", "ωB97X-D3(BJ) relaxations of a cation, with its vibrations, and its single points in four functionals and with spin–orbit coupling, in PySCF, 3 runs (1 to 5 atoms): 17 to 240 s each on 4 vCPUs (AMD EPYC).", "ωB97X-D3(BJ) relaxations of an anion, with its vibrations, and its single points in four functionals and with spin–orbit coupling, in PySCF, 3 runs (1 to 5 atoms): 29 to 185 s each on 4 vCPUs (AMD EPYC).", "CCSD(T) in a quadruple-zeta basis, in PySCF, 6 runs (1 to 4 atoms): 9 to 28 s each on 4 vCPUs (AMD EPYC)."]}